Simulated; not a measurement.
{"formula": "Mn3B4", "space_group": "Immm", "property": "relaxed structure and ground state", "method": {"name": "AM05", "program": "VASP 6.6.1", "in_general": "The crystal is relaxed with density functional theory in VASP, a plane-wave PAW code, using AM05, a GGA functional, with spin. DFT starts from a learned potential's guess (PET-MAD or PET-OMat) where that lies near the starting structure, and from the starting structure too where the guess goes far. A few collinear magnetic orders are tried wherever a moment survives, and the relaxation keeps the starting symmetry unless such an order lowers it. All this is at 0 K, for perfectly ordered crystals, without zero-point energy, spin–orbit coupling, a Hubbard U or long-range dispersion forces. VASP gives the energies, forces and stresses, and our own optimiser moves the atoms and the cell, with the stress corrected for the finite cutoff."}, "values": {"volume_Å3_per_atom": 7.67, "density_g_per_cm3": 6.44, "formation_energy_eV_per_atom": -0.475, "band_gap_eV": 0.0, "magnetic_order": "ferrimagnetic", "net_spin_moment_μB_per_formula_unit": 1.92, "largest_atomic_spin_moment_μB": 1.47}, "structure": {"cell": {"a": 2.93, "b": 2.917, "c": 12.556}, "sites": [["Mn", "2a", 0, 0, 0], ["Mn", "4j", 0.5, 0, 0.1848], ["B", "4i", 0, 0, 0.4326], ["B", "4j", 0.5, 0, 0.3555]], "relaxed_in": "AM05", "starting_structure": "a measured one from the Crystallography Open Database", "before_relaxation": {"space_group": "Immm", "cell": {"a": 2.96, "b": 3.032, "c": 12.86}, "sites": [["Mn", "2a", 0, 0, 0], ["Mn", "4j", 0.5, 0, 0.186], ["B", "4i", 0, 0, 0.443], ["B", "4j", 0.5, 0, 0.371]]}}, "measured": ["Measured at an unlisted temperature: a = 2.960 Å, b = 3.032 Å and c = 12.860 Å (Acta Chemica Scandinavica, 1950; COD 1511484). The relaxed volume is 7.0% smaller. Only the cell is compared, since that entry's coordinates are uncertain."], "notes_on_the_results": {"notes": ["Relaxed Mn₃B₄: space group Immm, 7 atoms in the primitive cell, 7.67 Å³ per atom, 6.44 g/cm³", "Neighbours: Mn1 has 12 B (8 at 2.23 and 4 at 2.33 Å) and 8 Mn (4 at 2.74, 2 at 2.92 and 2 at 2.93 Å). Mn2 has 7 B (2 at 2.07, 4 at 2.13 and 1 at 2.14 Å) and 10 Mn at 2.64 to 2.93 Å. B1 has 3 B (1 at 1.69 and 2 at 1.76 Å) and 6 Mn (2 at 2.07 and 4 at 2.23 Å). B2 has 2 B at 1.76 Å (113° apart) and 7 Mn (4 at 2.13, 1 at 2.14 and 2 at 2.33 Å).", "DFT ends in this structure both from the starting structure and from a learned potential's guess.", "Formation energy: −0.475 eV per atom, from fcc Mn (space group Fm-3m, not its usual form) and α-rhombohedral B (space group R-3m).", "Magnetism: ferrimagnetic, with a net moment of 1.92 μB per formula unit (μ₀M = 0.417 T). Spins are parallel out to 2.64 Å, and opposed in all of the Mn1–Mn2 pairs at 2.74 Å and in none of the Mn1–Mn1 pairs at 2.92 Å. The moments within atomic spheres, whose radii are about 0.4 of each atom's shortest bond and so grow with it, are Mn1 −1.16, Mn2 1.47 μB.", "This is the lowest state found from 18 collinear starts. On the structure relaxed from parallel spins, rougher runs with fewer k-points give the states these energies in meV per Mn, by the share of pairs that are opposed: this order (none of Mn2–Mn2 at 2.62 Å and all of Mn1–Mn2 at 2.77 Å), −13.4; none of Mn2–Mn2 at 2.62 Å and half of Mn1–Mn2 at 2.77 Å, −8.5; parallel, 0; all of Mn2–Mn2 at 2.62 Å and all of Mn1–Mn2 at 2.77 Å, +63. With each relaxed and with the full k-points, this state lies 15.9 meV per Mn below parallel spins. The list leaves out further states, from +69 up.", "Band gap (AM05): none, so it is a metal. The density of states at the Fermi level, averaged over about 0.1 eV, is 0.40 per eV per atom. Its spin polarisation is 13%, in favour of the minority spin."]}, "run_times": {"this_calculation": ["VASP, AM05 single point, 27 runs: from 24 s (7 atoms, 432 k-points, light settings) to 5.5 min (14 atoms, 240 k-points, spin-polarised, light settings) on 16 vCPUs, summing to 39 min.", "The learned potential PET-OMat, finite-difference Hessian to precondition DFT's relaxation, 10 runs: from 10 s (7 atoms) to 12 s (14 atoms) on 4 vCPUs (AMD EPYC), summing to 1.8 min.", "VASP, AM05 relaxation, 10 runs: from 1.7 min (7 atoms, 800 k-points, spin-polarised, 3 steps) to 9.9 min (14 atoms, 200 k-points, spin-polarised, 6 steps) on 16 vCPUs, summing to 46 min.", "VASP, AM05 single point with band energies (7 atoms, 800 k-points, bands at 327 k-points, spin-polarised): 2.3 min on 16 vCPUs (AMD EPYC).", "Together these used 23 vCPU-hours."]}}